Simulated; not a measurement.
{"formula": "Tb6RhBr10", "space_group": "P-1", "property": "electric field gradients and quadrupole couplings", "method": {"name": "r²SCAN+rVV10", "program": "our DFT code", "known_error": "In our tests on 74 crystals, none a known magnet or with a U, 83 quadrupole couplings lay typically 10% from the measured ones, but small ones can be far off, and in four salts with nearly degenerate d orbitals Fe's Mössbauer splittings were mostly 1.6 to 3 times too large."}, "notes": ["The gradients are for atoms at rest. Vzz is the tensor's principal value of largest size. A coupling is the size of eQVzz/h, for the isotope's tabulated quadrupole moment Q (Stone, IAEA, INDC(NDS)-0833, 2021). A site's number counts its element's sites in the structure's order.", "The gradients are those of the magnetic state, whose order, uneven filling of the orbitals or slight distortion can give a site a gradient or an asymmetry that the structure's symmetry forbids. Where it makes a site's atoms differ, the largest is given. An NQR line leaves out the hyperfine field of that order, which would split it.", "Any hyperfine field from the 4f moments of Tb is left out.", "The remaining notes are on the crystal's structure and ground state.", "Tb is calculated as trivalent, with its 4f electrons held in the core, so their moment and levels are left out. Its PAW file is pslibrary's, regenerated with an added f projector that was set by agreement with VASP.", "r²SCAN+rVV10 can choose the wrong magnetic order, or give one to a crystal that really has none."], "caution": "Some of these results are doubtful; see the notes after them.", "values": {"sites": {"Tb1": {"Vzz_1e21_V_per_m2": null}, "Tb2": {"Vzz_1e21_V_per_m2": null}, "Tb3": {"Vzz_1e21_V_per_m2": null}, "Rh": {"Vzz_1e21_V_per_m2": 20.0, "asymmetry": 0.12}, "Br1": {"Vzz_1e21_V_per_m2": -11.1, "asymmetry": 0.79, "Vzz_axis": "at 88° to its shortest bond (to Tb)", "isotope": "79Br", "quadrupole_coupling_size_MHz": 82.5, "highest_NQR_line_MHz": 45.3}, "Br2": {"Vzz_1e21_V_per_m2": 2.67, "asymmetry": 0.49, "Vzz_axis": "at 67° to its shortest bond (to Tb)", "isotope": "79Br", "quadrupole_coupling_size_MHz": 19.9, "highest_NQR_line_MHz": 10.4}, "Br3": {"Vzz_1e21_V_per_m2": -11.0, "asymmetry": 0.8, "Vzz_axis": "at 85° to its shortest bond (to Tb)", "isotope": "79Br", "quadrupole_coupling_size_MHz": 82.1, "highest_NQR_line_MHz": 45.2}, "Br4": {"Vzz_1e21_V_per_m2": -5.88, "asymmetry": 0.23, "Vzz_axis": "at 89° to its shortest bond (to Tb)", "isotope": "79Br", "quadrupole_coupling_size_MHz": 43.9, "highest_NQR_line_MHz": 22.2}, "Br5": {"Vzz_1e21_V_per_m2": 4.93, "asymmetry": 0.4, "Vzz_axis": "towards a neighbouring Tb", "isotope": "79Br", "quadrupole_coupling_size_MHz": 36.8, "highest_NQR_line_MHz": 18.9}}}, "structure": {"cell": {"a": 7.252, "b": 8.997, "c": 9.107, "alpha": 108.92, "beta": 97.31, "gamma": 106.16}, "sites": [["Tb", "2i", 0.0263, 0.7013, 0.9079], ["Tb", "2i", 0.1248, 0.0439, 0.7459], ["Tb", "2i", 0.3749, 0.144, 0.1848], ["Rh", "1a", 0, 0, 0], ["Br", "2i", 0.0897, 0.3719, 0.821], ["Br", "2i", 0.1978, 0.7291, 0.639], ["Br", "2i", 0.2677, 0.0877, 0.4642], ["Br", "2i", 0.3676, 0.47, 0.2782], ["Br", "2i", 0.4483, 0.817, 0.0874]], "relaxed_in": "r²SCAN+rVV10", "starting_structure": "a calculated one from the Materials Project"}, "ground_state": {"method": "r²SCAN+rVV10", "program": "our DFT code", "energy_above_hull_meV_per_atom": 0, "magnetic_order_without_4f_moments": "ferromagnetic", "kind_of_order_is_decided_in_this_method": false}, "notes_on_the_results": {"notes": ["In 10²¹ V/m², Vzz comes out as −7.12 (asymmetry 0.37) at Tb1, −14.5 (asymmetry 0.48) at Tb2 and −15.0 (asymmetry 0.49) at Tb3. That isn't given as a value, since the 4f electrons are frozen as a round shell, which leaves out their own gradient.", "By Löwdin's projections, Br1's p orbital along the axis of Vzz holds 1.88 electrons, and the two across it 1.76 each on average; Br3's p orbital along the axis of Vzz holds 1.87 electrons, and the two across it 1.76 each on average; Br4's p orbital along the axis of Vzz holds 1.85 electrons, and the two across it 1.77 each on average. These counts move charge from anions to cations, so they compare only between sites with like neighbours, and to about 0.03 electron. In our tests an imbalance of under 0.2 electron followed the gradient poorly.", "Where the asymmetry is near 1, Vzz's sign and axis say little.", "The remaining notes are on the crystal's structure and ground state.", "The magnetic order is undecided, since no order with opposed spins was tried.", "In r²SCAN+rVV10, a gap as narrow as this crystal's is often half the real one, or less."]}, "run_times": {"this_property": ["Our DFT code, r²SCAN+rVV10 single point with electric field gradients (17 atoms, 80 k-points, spin-polarised): 74 s on 16 vCPUs (AMD EPYC).", "Our DFT code, r²SCAN+rVV10 single point (17 atoms, 80 k-points, spin-polarised): 57 s on 16 vCPUs (AMD EPYC).", "Together these used 35 vCPU-minutes."]}}